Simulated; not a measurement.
{"formula": "Sr4CaCr2O6S2", "space_group": "P-4m2", "property": "refractive index and optical absorption", "method": {"name": "r²SCAN by independent particles, moved to HSE06's gap, without excitons, local fields, phonons or spin–orbit coupling", "program": "dft", "known_error": "We have no test on magnets, and in our tests on 54 other crystals with direct gaps over 1.2 eV, it missed the refractive index measured below the gap by 3% on average."}, "notes": ["In a magnet one shift for all transitions is crude, and those within an ion's own shell, which colour many such crystals, are missing.", "The onsets share the error of HSE06's gap. In our tests on 44 magnetic insulators of 3d metals, HSE06 missed the measured gap, mostly an edge of absorption, by 0.7 eV on average, and was usually too wide.", "The remaining notes are on the crystal's structure and ground state.", "r²SCAN can choose the wrong magnetic order, or give one to a crystal that really has none."], "caution": "Some of these results are doubtful; see the notes after them.", "structure": {"cell": {"a": 3.913, "c": 16.397}, "sites": [["Sr", "2g", 0, 0.5, 0.2062], ["Sr", "2g", 0, 0.5, 0.4179], ["Ca", "1a", 0, 0, 0], ["Cr", "2g", 0, 0.5, 0.6817], ["O", "2e", 0, 0, 0.3034], ["O", "2f", 0.5, 0.5, 0.3036], ["O", "2g", 0, 0.5, 0.5671], ["S", "2g", 0, 0.5, 0.8857]], "relaxed_in": "r²SCAN", "starting_structure": "a calculated one from the Materials Project"}, "values": {"refractive_index_at_long_wavelengths": 2.01, "electronic_permittivity": 4.04, "refractive_index_at_589_nm": 2.06, "refractive_index_at_589_nm_by_polarisation": {"across c": 2.06, "along c": 2.08}, "birefringence_at_long_wavelengths": 0.031, "birefringence_at_589_nm": 0.028, "abbe_number": 25, "onset_of_direct_absorption_at_1_per_μm_eV": 3.46, "onset_above_band_gap_eV": 0.16, "onset_of_direct_absorption_at_10_per_μm_eV": 5.15, "direct_absorption_at_589_nm_per_μm": 0, "efficiency_of_an_ideal_solar_cell_0.5_μm_thick_by_direct_absorption_percent": 1.4}, "ground_state": {"method": "r²SCAN", "program": "dft", "energy_above_hull_meV_per_atom": 80, "magnetic_order": "antiferromagnetic"}, "notes_on_the_results": {"notes": ["Every transition is moved up by 1.47 eV, which makes the least direct gap 3.30 eV, as in HSE06. That is also its band gap.", "The transition across r²SCAN's least direct gap is weak: its Kane energy 2|p|²/m is 0.03 eV, as a mean over polarisations (0.04 across c and 0.00 along c). That is summed over the 2 transitions within about 0.03 eV of the lowest. The first transition at that point whose mean Kane energy is 1 eV or more lies 1.50 eV higher.", "Some polarisation reaches 1 per μm at 3.42 eV, and at 3.61 eV all of them do, a spread of 0.18 eV. By axis, it is first reached at 3.43 eV across c and 3.61 eV along c. In between, the strongest absorption falls back to 1.8 per μm, at 3.56 eV.", "Up to 10 eV, the mean ε₂, smoothed by 0.1 eV, has peaks of 0.47 at 3.8 eV, 0.72 at 4.5 eV, 5.8 at 7.3 eV and 5.4 at 8.7 eV.", "The order of its spins splits polarisations that the given structure makes alike, so the spread of the onsets is unsure, and the birefringence may owe something to that order.", "The remaining notes are on the crystal's structure and ground state.", "Without a U, the gap in r²SCAN of a compound with moments on an open d shell can be several times too narrow."]}, "run_times": {"this_property": ["HSE06 single point with band energies (30 atoms, 16 k-points, bands at 5 k-points, spin-polarised): 1.9 min on 16 vCPUs (AMD EPYC).", "r²SCAN single point with independent-particle optics (30 atoms, 100 k-points, 50-point k-mesh for the optics, 298 bands, k·p interpolation between the k-points, spin-polarised): 2.4 min on 16 vCPUs (AMD EPYC).", "r²SCAN single point with independent-particle optics (30 atoms, 100 k-points, 1 k-point for the optics, 115 empty bands, spin-polarised): 2.2 min on 16 vCPUs (AMD EPYC).", "Together these used 1.7 vCPU-hours."]}}